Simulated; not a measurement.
{"material": "amorphous Hf₄₆Al₂₆La₁₅Zr₁₃ oxynitride with 34% N", "nominal_atomic_percent": {"Al": 10.26, "Hf": 18.15, "La": 5.92, "N": 20.58, "O": 39.96, "Zr": 5.13}, "how_its_cells_were_made": "The learned potential PET-MAD-S 1.6 cooled 6 melts of about 100 atoms (starting temperature 4300 to 4500 K) at 94 to 98 K/ps, with its pressure corrected to DFT's, to 45% of their starting temperature, and then to 300 K in a few ps. VASP, in r²SCAN+rVV10 without spin, then relaxed each glass's atoms and volume at 0 K. Springs kept the hot anions from pairing. So fast a quench leaves more disorder than a real glass has, and the composition may really crystallise or unmix.", "cells": 6, "density": {"method": "The volume that VASP's r²SCAN+rVV10 gave after the learned potential's quench.", "known_error": "It was 4% from the measured density (root mean square) in 45 oxide glasses and dense films.", "g_per_cm3": 7.17}, "thermal_conductivity": {"method": "Calculated by the harmonic theory of Allen and Feldman, in r²SCAN+rVV10 without spin, by our plane-wave PAW DFT code. That relaxed each cell's atoms again at its volume, to 0.003 eV/Å, and found its force constants by perturbation theory, at 500 eV and Γ. They were interpolated to 4×4×4 wavevectors, with the long-ranged forces of the Born charges. A mode's diffusivity sums its couplings to the others by the heat flux, and we gave that sum's delta function a Gaussian's standard deviation of 1.1 to 1.2 meV, which is four spacings of the lower half of the modes. The modes have Bose–Einstein statistics, and the structure is frozen at every temperature. Anharmonicity, the long free paths of sound waves, any electrons' heat and a film's interfaces are left out.", "known_error": "It usually reads low, and it failed its check on films. For about 55 bulk oxide glasses at room temperature, it gave a median 0.8 of the measured value, and 0.65 to 1.1 for eight in ten. About a quarter of those were measured as diffusivities, which we multiplied by our own heat capacities. For 19 oxide and nitride films the median was 0.8 too, but that range was 0.5 to 1.6, and it predicted the changes between one laboratory's films no better than assuming none. In–Zn and In–Ga–Zn oxides read 0.45 to 0.75, and no oxide of Hf or Zr could be checked. Other temperatures are nearly unchecked, and the cold values can be much lower still, as Si₃N₄'s was at 100 K.", "numerical_tests": "In tests on three to fourteen oxide cells each, other k-points, a higher cutoff or HSE06 moved the value at 300 K by under 2%. Twice the atoms moved Al₂O₃'s by 2%, and SiO₂'s by −1 ± 8%. VASP's force constants, with our own sum, agreed within 3% in two cells.", "at_300_k_w_per_m_k": 0.747, "its_standard_error_over_the_cells": 0.01, "by_cell_at_300_k_w_per_m_k": {"1": 0.808, "2": 0.753, "3": 0.711, "4": 0.758, "5": 0.727, "6": 0.727}, "thermal_diffusivity_at_300_k_mm2_per_s": 0.323, "by_temperature_w_per_m_k": {"100 K": 0.36, "150 K": 0.499, "200 K": 0.608, "250 K": 0.688, "300 K": 0.747, "400 K": 0.823, "500 K": 0.865, "600 K": 0.891}}, "minimum_thermal_conductivity": {"method": "Cahill and Pohl's formula, for comparison, with the speeds of sound from Voigt's averages of VASP's r²SCAN+rVV10 elastic constants. For those a learned potential proposed how the ions follow a strain.", "known_error": "For about 75 oxides and nitrides, the value at 300 K was a median 1.0 times the measured one, and 0.7 to 1.6 for eight in ten. Such cells' Young's moduli average about a fifth under the measured ones, so the speeds are probably a tenth low.", "longitudinal_and_transverse_speeds_km_per_s": [5.19, 2.68], "at_300_k_w_per_m_k": 0.93, "at_high_temperature_w_per_m_k": 1.0}, "thermodynamics": {"method": "Our harmonic sums over the same r²SCAN+rVV10 modes of our DFT code, at constant volume.", "known_error": "They weren't checked against measurements. They leave out anharmonicity, expansion, the glass transition and the configurational entropy.", "heat_capacity_j_per_g_k": {"100 K": 0.135, "150 K": 0.2, "200 K": 0.253, "250 K": 0.293, "300 K": 0.323, "400 K": 0.362, "500 K": 0.385, "600 K": 0.399}, "vibrational_entropy_at_300_k_j_per_k_and_mole_of_atoms": 19.7, "zero_point_energy_mev_per_atom": 70.7}, "vibrations": {"method": "Our sums over the same harmonic r²SCAN+rVV10 modes and Allen–Feldman diffusivities of our DFT code, with the cells pooled. A participation ratio is 1 where all atoms share a mode's energy equally.", "known_error": "They weren't checked against measurements. In four cells of various glasses, VASP's wavenumbers agreed within about 5 cm⁻¹ (root mean square). So small a cell describes the lowest band poorly, and overstates a localised mode's participation ratio.", "columns": ["per cent of the modes", "their mean diffusivity in mm²/s", "per cent of the conductivity at 300 K", "their mean participation ratio at Γ", "per cent of the infrared intensity at Γ, by the Born charges of every cell"], "by_wavenumber_per_cm": {"0 to 50": [1.7, 0.804, 5.8, 0.12, 0.1], "50 to 100": [8.1, 0.459, 15.3, 0.21, 1.1], "100 to 150": [10.1, 0.361, 14.7, 0.24, 1.6], "150 to 200": [8.5, 0.295, 9.9, 0.31, 2.9], "200 to 250": [7.5, 0.258, 7.3, 0.34, 5.8], "250 to 300": [6.9, 0.264, 6.6, 0.33, 8.1], "300 to 350": [7.0, 0.291, 7.0, 0.35, 11.0], "350 to 400": [6.5, 0.321, 6.7, 0.33, 9.8], "400 to 450": [6.5, 0.304, 5.9, 0.33, 9.3], "450 to 500": [6.4, 0.295, 5.2, 0.32, 10.7], "500 to 550": [6.0, 0.278, 4.2, 0.29, 9.3], "550 to 600": [5.2, 0.283, 3.4, 0.28, 8.2], "600 to 650": [4.4, 0.28, 2.6, 0.25, 6.3], "650 to 700": [3.8, 0.281, 2.0, 0.25, 3.8], "700 to 750": [3.8, 0.265, 1.7, 0.21, 4.5], "750 to 800": [3.2, 0.222, 1.1, 0.17, 3.5], "800 to 850": [2.6, 0.169, 0.6, 0.1, 1.9], "850 to 900": [1.2, 0.099, 0.1, 0.06, 1.3], "900 to 950": [0.6, 0.064, 0.0, 0.04, 0.8], "950 to 1000": [0.1, 0.019, 0.0, 0.02, 0.2]}}, "dielectric_response": {"method": "Perturbation theory in r²SCAN+rVV10 by our DFT code, on a shifted 2×2×2 mesh, with the ions' part from the harmonic modes at Γ. One soft mode can dominate that part in a cell, so these are medians over every cell.", "known_error": "These weren't themselves checked against measurements. In 356 oxide cells both constants were a median 2% above those of a method in VASP, whose static constant erred by about 25% against measured oxides. That one was 1.6 to 1.8 times too high for five of nine films with much La or Zr, and only 0.4 to 0.6 of the four highest measured constants, those of Nb₂O₅, SrTa₂O₆, LaLuO₃ and a bismuth borate.", "electronic_dielectric_constant": 4.86, "static_dielectric_constant": 21.1, "mean_born_charges_e": {"Al": 2.8, "Hf": 4.66, "La": 4.27, "N": -3.05, "O": -2.51, "Zr": 4.7}}, "run_times": ["r²SCAN+rVV10 relaxation, perturbation theory with a field and Allen–Feldman sums in our DFT code, 6 runs (99 to 104 atoms): 675 to 894 s each on 16 vCPUs (AMD EPYC)."]}